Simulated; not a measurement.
{"formula": "Nb14WIr", "space_group": "Cmmm", "property": "orbital make-up of the electronic states", "method": {"name": "r²SCAN, with Löwdin's projections of the states", "program": "our DFT code", "known_error": "In our tests on 61 crystals, our DFT code and VASP agreed within 0.05 eV on a centre and 1 point on a share nine times in ten, but another choice of orbitals often changes a share by 10 to 60% of itself, and typically moves a centre by 0.1 eV, or by 0.3 for an early metal's d and 0.7 for a metal's p."}, "notes": ["Our DFT code projects the states on free atoms' orbitals, made orthogonal by Löwdin's method, and our own script averages over energy, so counts and shares are approximate.", "A shell's centre is the mean energy of the middle 80% of its filled states, over all its element's atoms, and its marks are the means around their 10% and 90% points. Its count includes its share of the bonds, so a formally empty shell has one too.", "Energies are from the Fermi level, and states are counted down to −12 eV, or −17 for Nb 4d and W 5d. A shell may have gaps between its marks, so its centre is a mean and needn't be a level. Weight in a distant band can pull a mark far out, and the centre too.", "Densities of states are of both spins, and are converged to about 5%, except beside narrow peaks and in dips. Those at the Fermi level are averaged over about 0.1 eV, so beside a steep edge they take in its tail.", "The rest of the states lies in shells that aren't named, such as most elements' outer s, or in no orbital, as between the atoms. Most metals' empty p shells aren't projected on, so their neighbours' counts and shares take in part of that weight.", "These states are calculated without spin–orbit coupling, which would split Ir 5d and W 5d."], "structure": {"cell": {"a": 6.515, "b": 9.318, "c": 9.24}, "sites": [["Nb", "2a", 0, 0, 0], ["Nb", "2b", 0.5, 0, 0], ["Nb", "4e", 0.25, 0.25, 0], ["Nb", "4f", 0.25, 0.25, 0.5], ["Nb", "8n", 0, 0.25, 0.2526], ["Nb", "8o", 0.2518, 0, 0.2578], ["W", "2c", 0.5, 0, 0.5], ["Ir", "2d", 0, 0, 0.5]], "relaxed_in": "r²SCAN", "starting_structure": "a calculated one from the Alexandria database"}, "values": {"filled_shells": {"Nb 4d": {"electrons_per_atom": 4.2, "centre_eV": -1.78, "lower_mark_eV": -3.6, "upper_mark_eV": -0.4}, "W 5d": {"electrons_per_atom": 5.0, "centre_eV": -2.0, "lower_mark_eV": -3.8, "upper_mark_eV": -0.5}, "Ir 5d": {"electrons_per_atom": 7.8, "centre_eV": -3.52, "lower_mark_eV": -4.4, "upper_mark_eV": -1.6}}, "states_at_the_fermi_level_per_eV_per_atom": 0.96, "mean_states_per_eV_per_atom_in_ranges_from_the_fermi_level": {"−1.5 to 0 eV": 1.32, "−0.3 to 0 eV": 1.23, "0 to 0.3 eV": 0.81, "0 to 1.5 eV": 0.65}, "shares_at_the_fermi_level_percent": {"Nb 4d": 80, "W 5d": 3, "Ir 5d": 2, "the rest": 14}, "states_at_the_fermi_level_per_eV_per_atom_of_its_element": {"Nb 4d": 0.88, "W 5d": 0.5, "Ir 5d": 0.3}}, "ground_state": {"method": "r²SCAN", "program": "our DFT code", "energy_above_hull_meV_per_atom": 13, "magnetic_order": "none"}, "notes_on_the_results": {"notes": ["Within 1.5 eV of the Fermi level the density of states, per eV and atom and averaged over about 0.1 eV, is highest (1.59) at −0.40 eV. It stays above half of that from −2.08 to +0.18 eV, which reaches beyond those 1.5 eV. Within 1.5 eV of the Fermi level it is lowest (0.47) at +0.70 eV."]}, "run_times": {"this_property": ["Our DFT code, r²SCAN single point with density of states (16 atoms, 196 k-points, 1,008-point k-mesh for the density of states): 41 s on 16 vCPUs (AMD EPYC)."]}}